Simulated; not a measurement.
{"formula": "BaTh(PO4)2", "space_group": "C2", "property": "Bader charges", "method": {"name": "r²SCAN, with Bader's analysis of the density", "program": "our DFT code", "known_error": "In our tests on over 100 crystals, our DFT code's and VASP's mean charges of an element differed by 0.01 e in the median, and by about 0.3 e at most, in perchlorates, where our DFT code's match a calculation with all the electrons."}, "notes": ["A Bader charge is not an oxidation state: in a salt it's usually smaller, and in an alloy it also counts how the atoms share the space.", "Our own script averages the atoms' charges, and gives any maximum of the density on a bond between two like atoms of a non-metal or metalloid to those atoms.", "The values leave out spin–orbit coupling.", "The remaining notes are on the crystal's structure and ground state.", "The gap in r²SCAN is typically 20 to 30% too narrow, by our tests."], "values": {"mean_charges_e": {"Ba": 1.71, "Th": 2.93, "P": 3.86, "O": -1.55}, "mean_basin_volumes_Å3": {"Ba": 24.8, "Th": 17.3, "P": 2.8, "O": 15.9}}, "structure": {"cell": {"a": 7.874, "b": 5.171, "c": 8.612, "beta": 92.91}, "sites": [["Ba", "2a", 0, 0, 0], ["Th", "2b", 0, 0.0429, 0.5], ["P", "4c", 0.1057, 0.4784, 0.2662], ["O", "4c", 0.0523, 0.3013, 0.7248], ["O", "4c", 0.0582, 0.7629, 0.2957], ["O", "4c", 0.1822, 0.4473, 0.1099], ["O", "4c", 0.2207, 0.3823, 0.4087]], "relaxed_in": "r²SCAN", "starting_structure": "a calculated one from the Open Quantum Materials Database"}, "ground_state": {"method": "r²SCAN", "program": "our DFT code", "energy_above_hull_meV_per_atom": 23, "magnetic_order": "none"}, "notes_on_the_results": {"notes": ["The remaining notes are on the crystal's structure and ground state.", "The crystal lies 23 meV per atom above another structure of this formula, one from the Materials Project in space group C2/c."]}, "run_times": {"this_property": ["Our DFT code, r²SCAN single point with Bader charges (12 atoms, 256 k-points): 67 s on 4 vCPUs (Intel Xeon)."]}}